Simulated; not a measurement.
{"what": "the Si 2p and C 1s XPS lines at a defect", "defect": "a vacancy of C", "place": "6.4 Å into the 4H-SiC from interface 1, the Si face, (0001), of 4H-SiC under SiO₂", "stack": "SiO₂ on the polar faces of 4H-SiC", "series": ["XPS lines: the C vacancy in a stack of SiO₂ on the polar faces of 4H-SiC, by its depth at interface 1, the Si face, (0001), of 4H-SiC under SiO₂"], "model": "The clean cell has 282 atoms and is 11.1 × 11.1 Å in the plane. It repeats 15 Å of 4H-SiC and 11 Å of amorphous SiO₂, with no vacuum. In the plane the 4H-SiC has r²SCAN's lattice constant (a = 3.078 Å). The film is one small, fully bonded network of about 2.2 g/cm³, which stands in for the glass. Interface 1 has 11 Si–O bonds to the film, with one C adatom on three Si. Interface 2 has eight C–Si and three C–O bonds to the film. The cell is one of 48 networks that were annealed by switching bonds under a model of springs, with eight H atoms on chosen sorts of site. The learned potential PET-MAD relaxed the lowest, and r²SCAN chose among eight for a low energy, a clean gap, a small field in the channel and a usual density. The cell was aged until 47 anneals and pushes with PET-MAD proposed nothing that r²SCAN put 0.01 eV lower. r²SCAN then relaxed its atoms and its period. A real interface has many local structures, and this is only one.", "method": "XPS binding energies by ΔSCF in VASP 6.6.1, with plane waves to 420 eV and PAW potentials, in the screened hybrid HSE06, the meta-GGA r²SCAN and the GGA PBEsol, each self-consistent. A binding energy is the total energy with one core electron taken from one atom, less the ground state's, with the atoms held. The valence electrons relax about the hole. The hole is spherical and has no spin, and the other core electrons are frozen, so there are no multiplets, spin–orbit splittings, satellites or widths. The structures were relaxed beforehand in our DFT code's HSE06. The runs have the one k-point (¼, ¼, ¼). The electron leaves the cell, and the hole's periodic images are removed by this study's own solution of Komsa and Pasquarello's model, with the layers' calculated optical permittivities. That leaves a lone hole at its nearest interface, with the thick layer on each side going on for ever, and with any layer of under 8.5 Å between them as it is. No layer has free carriers. The defect has the lowest form that a search found near its site, from starts that were built by rule or proposed by learned potentials. It's named as it was built, and its bonds show what it became. Only a few of the added and near atoms have a hole. Most near ones were picked for a bond to an added atom or for the largest change of their potential in our DFT code, so they aren't typical. Each charge has the spin that a search for lower electronic states found in our DFT code, and keeps it with the hole. Of the charges that stayed at the defect, those given are up to three that HSE06 has lowest as the Fermi level crosses the gap of 4H-SiC, with the one at its top, and the neutral one of a bare O vacancy. None under −4 was tried, and those over +4 only for some impurities and added protons. The defect's own images are removed by that model too, with static permittivities, and its cell is lined up with the clean stack at the far atoms. The PAW files are C, H, O and Si_GW. VASP's warning from BRMIX comes once, as a charged cell's run starts from neutral atoms' densities, and is harmless there. Where mixing didn't settle, a run went on by direct minimisation, and any error from FEXCP is that first try's.", "known_errors": "Against measurements, this study's HSE06 values (r²SCAN's at metals) were off on average by 0.32 eV (28.4%) in 55 shifts of atoms at interfaces or defects (with the right sign in 50 of the 51 of 0.3 eV or more), 0.33 eV (12.1%) in 16 shifts between layers (with the right sign in 16 of the 16 of 0.3 eV or more) and 0.42 eV (42% of a typical shift of 1 eV) in 38 lines counted from another element's or from a metal's Fermi level. Our marks are 25% with nine right signs in ten for each of the first two groups, and 0.5 eV for the third. By those, the first misses. Without GeO₂'s values, whose miss led us to change Ge's PAW file, the first group was 0.29 eV (26.6%) off, and the first misses. 49 more measured values have no calculated one. A measured peak's assignment to a bonding is itself often inferred, and some were measured on another shell, as Ga's and Ge's 3d. Of the shifts in the first two groups, Si's 36 were 0.20 eV (10.8%) off. As a test of the frozen core, HSE06's shifts between gas molecules were set against all-electron ΔSCF in PySCF: Si 2p was, on average over 5 shifts, 0.26 eV (12%) too large; C 1s was, on average over 6 shifts, 0.09 eV (2%) off, mostly too large. In r²SCAN, a cell of twice the area moved six shifts in three clean stacks by up to 0.04 eV (4% of a shift of 1 eV), and a 4 × 4 mesh of k-points by up to 0.01. A shift between two layers includes this model's interface dipole. Its error can only be judged from the band offsets, which have the functional's own error too. In our DFT code's HSE06 its barrier for holes from 4H-SiC into amorphous SiO₂, at its (0001) face, is 0.64 eV (23%) under the median of 4 laboratories' measurements, which span 1.1 eV. Over this study's defects the size checks average 0.02, 0.03 and 0.07 eV at charges 0, ±1 and ±2 (about 9, 3 and 6% of the initial-state changes), though far-reaching forms have none. At ±3 and ±4, where few have one, the correction for the defect's images averages 0.4 eV (25%). No higher charge has one, so those are the least sure. ", "conventions": "A shift is positive where the binding energy is higher, and counts from a layer's mean line in the clean stack: Si 2p and C 1s from that of the 4H-SiC. A mean line is that of the layer's regular inner atoms, with their mean initial state and the mean screening of up to three of them. A shift's initial-state part is that of the core's Kohn–Sham level in the ground state, and its final-state part is the rest, which comes from how the hole is screened. Each binding energy is calculated as a difference from the same line in a gas, and put on an absolute scale by the measured Si 2p at 107.3 eV in SiH₄ (as given in Ozaki, arXiv:1607.05544, 2016) and C 1s at 290.91 eV in CH₄ (as given in Huang, J. Chem. Theory Comput., 20, 7990, 2024). A shift uses no measured value. The valence edge of 4H-SiC is its bulk's, at the layer's middle in the clean stack, in each functional's own bands, and a crystal's includes spin–orbit coupling. Its distance from this cell's last filled level is our DFT code's, with r²SCAN's for PBEsol. A measurement from the Fermi level is higher by that level's height over the edge. An IAO charge is an atom's charge in our DFT code's intrinsic atomic orbitals, in HSE06, without the hole. Atoms keep their numbers in the clean stack. A depth counts from the plane that divides two layers, which an interface's own atoms can lie on either side of. Interface 1 is the Si face, (0001), of 4H-SiC under SiO₂. Interface 2 is the C face, (000-1), of 4H-SiC under SiO₂. Added atoms follow the last. A change is an atom's binding energy with the defect, less its own in the clean stack. Places in Å count from the defect's centre, with z across the layers. A size check is what a cell of twice the area, relaxed again, would add to a line's initial-state part, going by the potential at that atom in our DFT code's HSE06. The values don't include it.", "mean_lines_of_the_clean_stack": [{"line": "Si 2p", "layer": "4H-SiC", "inner_atoms": 60, "of_which_a_hole_counts_in_the_mean": 1, "shift_eV": "the zero", "Si 2p binding energy from the valence edge of 4H-SiC, eV": {"HSE06": 99.22, "r²SCAN": 99.57, "PBEsol": 99.78}, "standard_deviation_of_their_initial_state_shifts_in_PBEsol_eV": 0.14, "slope_of_the_layer's_initial_state_shifts_along_z_in_PBEsol_eV_per_nm": -0.16, "part of the line that is screening by the other layers, in the continuum model, eV": 0.04}, {"line": "C 1s", "layer": "4H-SiC", "inner_atoms": 60, "of_which_a_hole_counts_in_the_mean": 1, "shift_eV": "the zero", "C 1s binding energy from the valence edge of 4H-SiC, eV": {"HSE06": 281.51, "r²SCAN": 281.81, "PBEsol": 282.26}, "standard_deviation_of_their_initial_state_shifts_in_PBEsol_eV": 0.1, "slope_of_the_layer's_initial_state_shifts_along_z_in_PBEsol_eV_per_nm": -0.16, "part of the line that is screening by the other layers, in the continuum model, eV": 0.04}, {"line": "Si 2p", "layer": "amorphous SiO₂", "inner_atoms": 13, "of_which_a_hole_counts_in_the_mean": 3, "shift_eV": {"HSE06": 2.51, "r²SCAN": 2.57, "PBEsol": 2.38}, "Si 2p binding energy from the valence edge of 4H-SiC, eV": {"HSE06": 101.73, "r²SCAN": 102.15, "PBEsol": 102.16}, "standard_deviation_of_their_initial_state_shifts_in_PBEsol_eV": 0.21, "slope_of_the_layer's_initial_state_shifts_along_z_in_PBEsol_eV_per_nm": 0.25, "part of the line that is screening by the other layers, in the continuum model, eV": -0.19}], "the_same_atoms_in_the_clean_stack": [{"atom": "Si87", "place": "6.4 Å into the 4H-SiC from interface 2", "bonds_angstrom": {"C64": 1.882, "C69": 1.883, "C62": 1.887, "C102": 1.895}, "iao_charge": 1.07, "Si 2p shift, eV": {"HSE06": 0.03, "r²SCAN": 0.02, "PBEsol": 0.02}, "parts_of_PBEsol's_shift_eV": {"initial_state": 0.02, "final_state": 0.0}}, {"atom": "C132", "place": "3.8 Å into the 4H-SiC from interface 1", "bonds_angstrom": {"Si146": 1.883, "Si149": 1.884, "Si147": 1.887, "Si117": 1.902}, "iao_charge": -1.06, "C 1s shift, eV": {"HSE06": 0.01, "r²SCAN": 0.01, "PBEsol": 0.01}, "parts_of_PBEsol's_shift_eV": {"initial_state": 0.0, "final_state": 0.01}}], "with_the_defect": [{"charge": "+2", "net_spin_moment_mu_B": 0, "Fermi levels at which our DFT code's HSE06 has it lowest of the charges that stayed at the defect, in eV over the valence edge of 4H-SiC where that layer comes nearest, in a gap of 3.13 eV": [0.0, 1.55], "place": "6.4 Å into the 4H-SiC from interface 1", "atoms_with_a_hole": [{"atom": "Si87", "which": "2.1 Å from the defect's centre", "place": "6.1 Å into the 4H-SiC from interface 2", "bonds_angstrom": {"C69": 1.824, "C64": 1.825, "C62": 1.828}, "bond_angles_degrees": [116, 116, 116], "iao_charge": 1.01, "Si 2p shift, eV": {"HSE06": 1.23, "r²SCAN": 1.07, "PBEsol": 1.0}, "parts_of_PBEsol's_shift_eV": {"initial_state": 1.44, "final_state": -0.44}, "change_eV": {"HSE06": 1.2, "r²SCAN": 1.05, "PBEsol": 0.98}, "parts_of_PBEsol's_change_eV": {"initial_state": 1.42, "final_state": -0.44}, "size_check_eV": 0.03}, {"atom": "C132", "which": "3.1 Å from the defect's centre", "place": "3.8 Å into the 4H-SiC from interface 1", "bonds_angstrom": {"Si117": 1.858, "Si147": 1.888, "Si146": 1.905, "Si149": 1.906}, "iao_charge": -1.03, "C 1s shift, eV": {"HSE06": 0.94, "r²SCAN": 0.91, "PBEsol": 0.85}, "parts_of_PBEsol's_shift_eV": {"initial_state": 1.0, "final_state": -0.15}, "change_eV": {"HSE06": 0.92, "r²SCAN": 0.9, "PBEsol": 0.84}, "parts_of_PBEsol's_change_eV": {"initial_state": 0.99, "final_state": -0.15}, "size_check_eV": 0.04}], "near_atoms_angstrom": {"Si116": [-1.78, -0.52, 0.67], "Si117": [1.34, -1.3, 0.69], "Si110": [0.45, 1.82, 0.71], "Si87": [0.0, 0.0, -2.14], "C97": [2.11, 2.18, -0.03], "C104": [2.96, -0.73, -0.01], "C91": [-2.96, 0.74, 0.0], "C94": [-0.85, 2.93, -0.01], "C101": [0.84, -2.94, -0.03], "C96": [-2.11, -2.22, -0.02], "C131": [-1.7, -0.49, 2.52], "C69": [-0.43, -1.73, -2.52], "C64": [1.71, 0.49, -2.53], "C62": [-1.29, 1.25, -2.52], "C132": [1.27, -1.23, 2.54], "C125": [0.42, 1.71, 2.59], "Si147": [-0.01, -0.02, 3.22]}, "PBEsol's initial-state changes of the near atoms' lines, with no hole, eV": {"Si116 2p": 1.36, "Si117 2p": 1.33, "Si110 2p": 1.35, "Si87 2p": 1.42, "C97 1s": 1.0, "C104 1s": 0.99, "C91 1s": 0.98, "C94 1s": 0.99, "C101 1s": 0.99, "C96 1s": 0.98, "C131 1s": 1.01, "C69 1s": 1.0, "C64 1s": 1.01, "C62 1s": 0.99, "C132 1s": 0.99, "C125 1s": 0.99, "Si147 2p": 0.84}}, {"charge": "0", "net_spin_moment_mu_B": 0, "Fermi levels at which our DFT code's HSE06 has it lowest of the charges that stayed at the defect, in eV over the valence edge of 4H-SiC where that layer comes nearest, in a gap of 3.13 eV": [1.62, 2.69], "place": "6.4 Å into the 4H-SiC from interface 1", "atoms_with_a_hole": [{"atom": "Si87", "which": "1.9 Å from the defect's centre", "place": "6.4 Å into the 4H-SiC from interface 2", "bonds_angstrom": {"C69": 1.865, "C62": 1.871, "C64": 1.973}, "bond_angles_degrees": [105, 105, 114], "iao_charge": 0.73, "Si 2p shift, eV": {"HSE06": -0.43, "r²SCAN": -0.48, "PBEsol": -0.4}, "parts_of_PBEsol's_shift_eV": {"initial_state": 0.1, "final_state": -0.5}, "change_eV": {"HSE06": -0.46, "r²SCAN": -0.5, "PBEsol": -0.42}, "parts_of_PBEsol's_change_eV": {"initial_state": 0.08, "final_state": -0.5}, "size_check_eV": 0.0}, {"atom": "C132", "which": "3.2 Å from the defect's centre", "place": "3.8 Å into the 4H-SiC from interface 1", "bonds_angstrom": {"Si149": 1.871, "Si146": 1.874, "Si117": 1.875, "Si147": 1.878}, "iao_charge": -1.05, "C 1s shift, eV": {"HSE06": -0.12, "r²SCAN": -0.11, "PBEsol": -0.1}, "parts_of_PBEsol's_shift_eV": {"initial_state": -0.04, "final_state": -0.06}, "change_eV": {"HSE06": -0.13, "r²SCAN": -0.12, "PBEsol": -0.11}, "parts_of_PBEsol's_change_eV": {"initial_state": -0.04, "final_state": -0.07}, "size_check_eV": -0.01}], "near_atoms_angstrom": {"Si116": [-1.67, -0.5, 0.39], "Si117": [1.33, -1.05, 0.73], "Si87": [-0.22, -0.07, -1.85], "Si110": [0.57, 1.61, 0.76], "C131": [-1.61, -0.47, 2.38], "C64": [1.59, 0.45, -2.43], "C94": [-0.78, 2.84, 0.01], "C101": [0.84, -2.83, -0.01], "C91": [-3.0, 0.75, -0.03], "C97": [2.17, 2.22, 0.0], "C104": [3.02, -0.71, 0.02], "C96": [-2.14, -2.27, -0.05], "C62": [-1.34, 1.25, -2.56], "C69": [-0.48, -1.77, -2.57], "C132": [1.33, -1.22, 2.6], "Si147": [0.03, -0.01, 3.2], "C125": [0.48, 1.74, 2.65]}, "PBEsol's initial-state changes of the near atoms' lines, with no hole, eV": {"Si116 2p": 0.3, "Si117 2p": 0.25, "Si87 2p": 0.08, "Si110 2p": 0.14, "C131 1s": 0.45, "C64 1s": 0.41, "C94 1s": 0.39, "C101 1s": 0.41, "C91 1s": -0.03, "C97 1s": 0.0, "C104 1s": 0.02, "C96 1s": -0.02, "C62 1s": -0.08, "C69 1s": -0.1, "C132 1s": -0.04, "Si147 2p": -0.01, "C125 1s": -0.06}}, {"charge": "−2", "net_spin_moment_mu_B": 0, "Fermi levels at which our DFT code's HSE06 has it lowest of the charges that stayed at the defect, in eV over the valence edge of 4H-SiC where that layer comes nearest, in a gap of 3.13 eV": [2.77, 3.13], "place": "6.4 Å into the 4H-SiC from interface 1", "new_bonds_angstrom": {"Si87–Si117": 2.49, "Si110–Si117": 2.47, "Si116–Si117": 2.46}, "atoms_with_a_hole": [{"atom": "Si87", "which": "1.9 Å from the defect's centre", "place": "6.4 Å into the 4H-SiC from interface 2", "bonds_angstrom": {"C64": 1.903, "C69": 1.904, "C62": 1.961, "Si117": 2.49}, "iao_charge": 0.6, "Si 2p shift, eV": {"HSE06": -1.76, "r²SCAN": -1.76, "PBEsol": -1.58}, "parts_of_PBEsol's_shift_eV": {"initial_state": -1.22, "final_state": -0.36}, "change_eV": {"HSE06": -1.79, "r²SCAN": -1.78, "PBEsol": -1.6}, "parts_of_PBEsol's_change_eV": {"initial_state": -1.24, "final_state": -0.36}, "size_check_eV": -0.02}, {"atom": "C132", "which": "3.0 Å from the defect's centre", "place": "3.9 Å into the 4H-SiC from interface 1", "bonds_angstrom": {"Si147": 1.85, "Si146": 1.864, "Si149": 1.866, "Si117": 2.141}, "iao_charge": -1.07, "C 1s shift, eV": {"HSE06": -1.37, "r²SCAN": -1.36, "PBEsol": -1.24}, "parts_of_PBEsol's_shift_eV": {"initial_state": -1.03, "final_state": -0.21}, "change_eV": {"HSE06": -1.39, "r²SCAN": -1.37, "PBEsol": -1.25}, "parts_of_PBEsol's_change_eV": {"initial_state": -1.04, "final_state": -0.21}, "size_check_eV": -0.03}], "near_atoms_angstrom": {"Si117": [0.83, -0.82, 0.43], "Si116": [-1.6, -0.62, 0.7], "Si110": [0.54, 1.62, 0.73], "Si87": [0.12, -0.11, -1.85], "C91": [-2.91, 0.68, 0.03], "C104": [2.91, -0.68, -0.03], "C94": [-0.79, 2.88, 0.02], "C101": [0.79, -2.89, -0.05], "C62": [-1.21, 1.18, -2.49], "C132": [1.2, -1.17, 2.51], "C97": [2.18, 2.25, -0.03], "C69": [-0.43, -1.78, -2.59], "C96": [-2.19, -2.29, -0.01], "C131": [-1.76, -0.5, 2.59], "C64": [1.77, 0.49, -2.6], "Si147": [-0.04, 0.0, 3.21], "C125": [0.41, 1.77, 2.66]}, "PBEsol's initial-state changes of the near atoms' lines, with no hole, eV": {"Si117 2p": -0.83, "Si116 2p": -1.24, "Si110 2p": -1.25, "Si87 2p": -1.24, "C91 1s": -0.46, "C104 1s": -0.94, "C94 1s": -0.46, "C101 1s": -0.95, "C62 1s": -0.48, "C132 1s": -1.04, "C97 1s": -0.86, "C69 1s": -0.87, "C96 1s": -0.88, "C131 1s": -0.89, "C64 1s": -0.88, "Si147 2p": -0.92, "C125 1s": -0.91}}], "agreement_of_the_functionals_on_the_changes": {"margin": 0.1, "all methods": {"on_each_atom's_sign": {"agree": 6, "disagree": 0}, "on_each_pair's_order": {"agree": 15, "disagree": 0}}, "r²SCAN against HSE06": {"on_each_atom's_sign": {"agree": 6, "disagree": 0}, "on_each_pair's_order": {"agree": 15, "disagree": 0}, "mean_difference": -0.0283, "mean_absolute_difference_as_percent_of_the_mean_size": 4.2, "mean_absolute_difference_in_changes_between_atoms_as_percent_of_their_mean_size": 4.6}, "PBEsol against HSE06": {"on_each_atom's_sign": {"agree": 6, "disagree": 0}, "on_each_pair's_order": {"agree": 15, "disagree": 0}, "mean_difference": 0.015, "mean_absolute_difference_as_percent_of_the_mean_size": 11.7, "mean_absolute_difference_in_changes_between_atoms_as_percent_of_their_mean_size": 12.3}}, "median minutes for one hole on 32 CPUs, with each functional starting from the last one's orbitals": {"PBEsol": 2.5, "r²SCAN": 3.0, "HSE06": 16.9}, "run_times": ["single points of the ground state in VASP, in PBEsol, then r²SCAN, then HSE06, 4 runs (281 to 282 atoms): 1,246 to 2,255 s each on 32 vCPUs (AMD EPYC, Intel Xeon).", "single points with a core hole in VASP, in PBEsol, then r²SCAN, then HSE06, 13 runs (281 to 282 atoms): 1,027 to 1,884 s each on 32 vCPUs (AMD EPYC, Intel Xeon).", "single points with a core hole in VASP, in PBEsol, then r²SCAN (281 atoms): 421 s on 32 vCPUs (Intel Xeon)."]}